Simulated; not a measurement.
{"material": "amorphous Ga₀.₆Hf₀.₄O₁.₇ on GaN", "family": "amorphous insulators on GaN and silicon carbide", "design": {"channel": "GaN", "host": "Ga", "guest": "Hf", "share": 0.4, "nitrogen": 0}, "what": "one periodic stack of amorphous Ga₀.₆Hf₀.₄O₁.₇ and GaN(0001), with two interfaces", "formula": "Ga146Hf17H18N120O82", "method": "Quenched from the melt with the learned potential PET-MAD, and partly relaxed in r²SCAN with the channel's inner planes held. The barriers use this stack's line-up, HSE06 edges for the channel, and dielectric-dependent PBE0 edges for the vibrating glass. The channel is two mirrored halves, whose backs are capped with hydrogen and face each other across a gap.", "check_against_measurements": {"summary": "Barriers for holes were compared with 18 photoemission values from three groups, mostly of simple oxides on GaN. A change of insulator within one group's values was 0.63 eV off, against 1.03 eV for predicting no change, but among the metal oxides alone it was hardly better than predicting no change. Barriers for electrons failed the same check (1.6 eV off, no better than no change), and oxynitrides, the interface's own dipole and the other properties are unchecked.", "properties": {"barrier for holes": {"bar": "missed, with an error in a change of 0.63 eV, where 0.5 was allowed and predicting no change gives 1.03", "least_change_taken_as_resolved": "0.65 eV"}}, "failed": {"barrier for electrons": "an error in a change of 1.63 eV, against a bar of 0.50 and 1.60 for predicting no change"}}, "known_limit": "Against 12 measured cases on GaN and SiC, ten of this method's conduction edges were within about 0.8 eV, as often high as low. MgO's was about 3 eV too low, and that of an oxide of Al and Ti 1.5 eV too high. So a change in the barrier for electrons between insulators was no better than predicting none.", "caveats": ["By our own rule, a cell is partly crystallised if its cations' strongest Bragg peak is over half a perfect crystal's. Glassy ones have 0.15 to 0.4 of it, and some lie between.", "The hybrid's gaps of these glasses can miss those of real films by about 2 eV either way. Silica's is 9.9 eV against a measured 8.9 (Afanas'ev and Stesmans, 2000), and MgO's barriers on GaN are 2.3 eV for holes and 0.1 for electrons, against a measured 1.2 and 2.8 (Supardan and colleagues, 2019)."], "against_photoemission": "This very pair wasn't compared. In the check's Ga₂O₃ on GaN, the insulator's conduction edge over the channel's valence edge is 0.38 eV below one group's measured value, and the barrier for holes is within 0.1 eV of one group's measured value. This design may miss by another amount.", "quench_ps": 13.8, "partly_crystallised": false, "strongest_bragg_peak_of_the_cations": 0.249, "barriers_ev": {"electrons": 1.201, "holes": 0.973}, "r2scan_gap_at_one_k_point_ev": 2.386, "largest_force_left_ev_angstrom": 0.083, "structure_from_learned_potential": {"lattice_angstrom": [[9.567, 5.524, 0.0], [-9.567, 5.524, 0.0], [0.0, 0.0, 46.661]], "sites_fractional": [["Ga", 0.9965, 0.4923, 0.602], ["Ga", 0.166, 0.8321, 0.6026], ["Ga", 0.0009, 0.9988, 0.5994], ["Ga", 0.1687, 0.3333, 0.6002], ["Ga", 0.3433, 0.6806, 0.5999], ["Ga", 0.3342, 0.1688, 0.602], ["Ga", 0.5039, 0.4987, 0.6031], ["Ga", 0.6696, 0.8299, 0.5979], ["Ga", 0.4902, 0.9794, 0.6005], ["Ga", 0.6664, 0.3304, 0.601], ["Ga", 0.8335, 0.6655, 0.6014], ["Ga", 0.8321, 0.1614, 0.6032], ["N", 0.1641, 0.6626, 0.589], ["N", 0.3323, 0.999, 0.5888], ["N", 0.1686, 0.1664, 0.5872], ["N", 0.3381, 0.5061, 0.5892], ["N", 0.5093, 0.8324, 0.5835], ["N", 0.5006, 0.3323, 0.5875], ["N", 0.6685, 0.6619, 0.5868], ["N", 0.8352, 0.9997, 0.5865], ["N", 0.6605, 0.1571, 0.5897], ["N", 0.8345, 0.4987, 0.588], ["N", 0.0008, 0.8298, 0.5875], ["N", 0.9981, 0.329, 0.5879], ["Ga", 0.1657, 0.6659, 0.5463], ["Ga", 0.3331, 0.0003, 0.5462], ["Ga", 0.1672, 0.1666, 0.5455], ["Ga", 0.335, 0.5014, 0.5463], ["Ga", 0.5011, 0.8335, 0.5434], ["Ga", 0.5001, 0.3335, 0.5459], ["Ga", 0.6667, 0.6653, 0.5454], ["Ga", 0.8336, 0.0007, 0.5452], ["Ga", 0.6661, 0.165, 0.5466], ["Ga", 0.8337, 0.5002, 0.5459], ["Ga", 1.0, 0.8324, 0.5457], ["Ga", 0.9993, 0.3325, 0.546], ["N", 0.0, 0.5, 0.5319], ["N", 0.1667, 0.8333, 0.5319], ["N", 0.0, 0.0, 0.5319], ["N", 0.1667, 0.3333, 0.5319], ["N", 0.3333, 0.6667, 0.5319], ["N", 0.3333, 0.1667, 0.5319], ["N", 0.5, 0.5, 0.5319], ["N", 0.6667, 0.8333, 0.5319], ["N", 0.5, 0.0, 0.5319], ["N", 0.6667, 0.3333, 0.5319], ["N", 0.8333, 0.6667, 0.5319], ["N", 0.8333, 0.1667, 0.5319], ["Ga", 0.0, 0.5, 0.49], ["Ga", 0.1667, 0.8333, 0.49], ["Ga", 0.0, 0.0, 0.49], ["Ga", 0.1667, 0.3333, 0.49], ["Ga", 0.3333, 0.6667, 0.49], ["Ga", 0.3333, 0.1667, 0.49], ["Ga", 0.5, 0.5, 0.49], ["Ga", 0.6667, 0.8333, 0.49], ["Ga", 0.5, 0.0, 0.49], ["Ga", 0.6667, 0.3333, 0.49], ["Ga", 0.8333, 0.6667, 0.49], ["Ga", 0.8333, 0.1667, 0.49], ["N", 0.1667, 0.6667, 0.4763], ["N", 0.3333, 1.0, 0.4763], ["N", 0.1667, 0.1667, 0.4763], ["N", 0.3333, 0.5, 0.4763], ["N", 0.5, 0.8333, 0.4763], ["N", 0.5, 0.3333, 0.4763], ["N", 0.6667, 0.6667, 0.4763], ["N", 0.8333, 1.0, 0.4763], ["N", 0.6667, 0.1667, 0.4763], ["N", 0.8333, 0.5, 0.4763], ["N", 0.0, 0.8333, 0.4763], ["N", 1.0, 0.3333, 0.4763], ["Ga", 0.1667, 0.6667, 0.4343], ["Ga", 0.3333, 1.0, 0.4343], ["Ga", 0.1667, 0.1667, 0.4343], ["Ga", 0.3333, 0.5, 0.4343], ["Ga", 0.5, 0.8333, 0.4343], ["Ga", 0.5, 0.3333, 0.4343], ["Ga", 0.6667, 0.6667, 0.4343], ["Ga", 0.8333, 1.0, 0.4343], ["Ga", 0.6667, 0.1667, 0.4343], ["Ga", 0.8333, 0.5, 0.4343], ["Ga", 0.0, 0.8333, 0.4343], ["Ga", 1.0, 0.3333, 0.4343], ["N", 0.0, 0.5, 0.4206], ["N", 0.1667, 0.8333, 0.4206], ["N", 0.0, 0.0, 0.4206], ["N", 0.1667, 0.3333, 0.4206], ["N", 0.3333, 0.6667, 0.4206], ["N", 0.3333, 0.1667, 0.4206], ["N", 0.5, 0.5, 0.4206], ["N", 0.6667, 0.8333, 0.4206], ["N", 0.5, 0.0, 0.4206], ["N", 0.6667, 0.3333, 0.4206], ["N", 0.8333, 0.6667, 0.4206], ["N", 0.8333, 0.1667, 0.4206], ["Ga", 0.0, 0.5, 0.3787], ["Ga", 0.1667, 0.8333, 0.3787], ["Ga", 0.0, 0.0, 0.3787], ["Ga", 0.1667, 0.3333, 0.3787], ["Ga", 0.3333, 0.6667, 0.3787], ["Ga", 0.3333, 0.1667, 0.3787], ["Ga", 0.5, 0.5, 0.3787], ["Ga", 0.6667, 0.8333, 0.3787], ["Ga", 0.5, 0.0, 0.3787], ["Ga", 0.6667, 0.3333, 0.3787], ["Ga", 0.8333, 0.6667, 0.3787], ["Ga", 0.8333, 0.1667, 0.3787], ["N", 0.1667, 0.6667, 0.3649], ["N", 0.3333, 1.0, 0.3649], ["N", 0.1667, 0.1667, 0.3649], ["N", 0.3333, 0.5, 0.3649], ["N", 0.5, 0.8333, 0.3649], ["N", 0.5, 0.3333, 0.3649], ["N", 0.6667, 0.6667, 0.3649], ["N", 0.8333, 1.0, 0.3649], ["N", 0.6667, 0.1667, 0.3649], ["N", 0.8333, 0.5, 0.3649], ["N", 0.0, 0.8333, 0.3649], ["N", 1.0, 0.3333, 0.3649], ["H", 0.3333, 1.0, 0.3431], ["H", 0.1667, 0.1667, 0.3431], ["H", 0.3333, 0.5, 0.3431], ["H", 0.5, 0.8333, 0.3431], ["H", 0.6667, 0.6667, 0.3431], ["H", 0.6667, 0.1667, 0.3431], ["H", 0.8333, 0.5, 0.3431], ["H", 0.0, 0.8333, 0.3431], ["H", 1.0, 0.3333, 0.3431], ["Ga", 0.0013, 0.4989, 0.9966], ["Ga", 0.1609, 0.8301, 0.0022], ["Ga", 0.9989, 0.0112, 0.9979], ["Ga", 0.1738, 0.3401, 0.0011], ["Ga", 0.3351, 0.6692, 0.0028], ["Ga", 0.3243, 0.1644, 0.9998], ["Ga", 0.5006, 0.5028, 0.9995], ["Ga", 0.6672, 0.8365, 0.0015], ["Ga", 0.4961, 0.002, 0.0018], ["Ga", 0.6616, 0.3336, 1.0], ["Ga", 0.8365, 0.6692, 0.0017], ["Ga", 0.8252, 0.168, 0.0005], ["N", 0.1617, 0.6632, 0.0139], ["N", 0.3268, 0.9987, 0.0144], ["N", 0.1636, 0.1693, 0.0146], ["N", 0.3386, 0.5043, 0.0156], ["N", 0.5027, 0.8393, 0.0147], ["N", 0.4936, 0.3321, 0.013], ["N", 0.6682, 0.6681, 0.014], ["N", 0.8322, 0.0049, 0.0141], ["N", 0.6619, 0.1696, 0.0149], ["N", 0.8348, 0.4991, 0.0126], ["N", 0.9985, 0.8416, 0.0133], ["N", 0.9994, 0.3343, 0.0117], ["Ga", 0.1653, 0.6653, 0.0558], ["Ga", 0.3327, 0.0003, 0.056], ["Ga", 0.166, 0.1664, 0.0557], ["Ga", 0.3345, 0.5, 0.0564], ["Ga", 0.501, 0.8345, 0.0562], ["Ga", 0.4988, 0.3331, 0.0552], ["Ga", 0.6664, 0.6665, 0.0558], ["Ga", 0.8341, 0.001, 0.0556], ["Ga", 0.6663, 0.1672, 0.0561], ["Ga", 0.8341, 0.4993, 0.0551], ["Ga", 0.9999, 0.8356, 0.0555], ["Ga", 0.0, 0.3339, 0.0548], ["N", 0.0, 0.5, 0.0694], ["N", 0.1667, 0.8333, 0.0694], ["N", 0.0, 0.0, 0.0694], ["N", 0.1667, 0.3333, 0.0694], ["N", 0.3333, 0.6667, 0.0694], ["N", 0.3333, 0.1667, 0.0694], ["N", 0.5, 0.5, 0.0694], ["N", 0.6667, 0.8333, 0.0694], ["N", 0.5, 0.0, 0.0694], ["N", 0.6667, 0.3333, 0.0694], ["N", 0.8333, 0.6667, 0.0694], ["N", 0.8333, 0.1667, 0.0694], ["Ga", 0.0, 0.5, 0.1113], ["Ga", 0.1667, 0.8333, 0.1113], ["Ga", 0.0, 0.0, 0.1113], ["Ga", 0.1667, 0.3333, 0.1113], ["Ga", 0.3333, 0.6667, 0.1113], ["Ga", 0.3333, 0.1667, 0.1113], ["Ga", 0.5, 0.5, 0.1113], ["Ga", 0.6667, 0.8333, 0.1113], ["Ga", 0.5, 0.0, 0.1113], ["Ga", 0.6667, 0.3333, 0.1113], ["Ga", 0.8333, 0.6667, 0.1113], ["Ga", 0.8333, 0.1667, 0.1113], ["N", 0.1667, 0.6667, 0.125], ["N", 0.3333, 1.0, 0.125], ["N", 0.1667, 0.1667, 0.125], ["N", 0.3333, 0.5, 0.125], ["N", 0.5, 0.8333, 0.125], ["N", 0.5, 0.3333, 0.125], ["N", 0.6667, 0.6667, 0.125], ["N", 0.8333, 1.0, 0.125], ["N", 0.6667, 0.1667, 0.125], ["N", 0.8333, 0.5, 0.125], ["N", 0.0, 0.8333, 0.125], ["N", 1.0, 0.3333, 0.125], ["Ga", 0.1667, 0.6667, 0.167], ["Ga", 0.3333, 1.0, 0.167], ["Ga", 0.1667, 0.1667, 0.167], ["Ga", 0.3333, 0.5, 0.167], ["Ga", 0.5, 0.8333, 0.167], ["Ga", 0.5, 0.3333, 0.167], ["Ga", 0.6667, 0.6667, 0.167], ["Ga", 0.8333, 1.0, 0.167], ["Ga", 0.6667, 0.1667, 0.167], ["Ga", 0.8333, 0.5, 0.167], ["Ga", 0.0, 0.8333, 0.167], ["Ga", 1.0, 0.3333, 0.167], ["N", 0.0, 0.5, 0.1807], ["N", 0.1667, 0.8333, 0.1807], ["N", 0.0, 0.0, 0.1807], ["N", 0.1667, 0.3333, 0.1807], ["N", 0.3333, 0.6667, 0.1807], ["N", 0.3333, 0.1667, 0.1807], ["N", 0.5, 0.5, 0.1807], ["N", 0.6667, 0.8333, 0.1807], ["N", 0.5, 0.0, 0.1807], ["N", 0.6667, 0.3333, 0.1807], ["N", 0.8333, 0.6667, 0.1807], ["N", 0.8333, 0.1667, 0.1807], ["Ga", 0.0, 0.5, 0.2226], ["Ga", 0.1667, 0.8333, 0.2226], ["Ga", 0.0, 0.0, 0.2226], ["Ga", 0.1667, 0.3333, 0.2226], ["Ga", 0.3333, 0.6667, 0.2226], ["Ga", 0.3333, 0.1667, 0.2226], ["Ga", 0.5, 0.5, 0.2226], ["Ga", 0.6667, 0.8333, 0.2226], ["Ga", 0.5, 0.0, 0.2226], ["Ga", 0.6667, 0.3333, 0.2226], ["Ga", 0.8333, 0.6667, 0.2226], ["Ga", 0.8333, 0.1667, 0.2226], ["N", 0.1667, 0.6667, 0.2364], ["N", 0.3333, 1.0, 0.2364], ["N", 0.1667, 0.1667, 0.2364], ["N", 0.3333, 0.5, 0.2364], ["N", 0.5, 0.8333, 0.2364], ["N", 0.5, 0.3333, 0.2364], ["N", 0.6667, 0.6667, 0.2364], ["N", 0.8333, 1.0, 0.2364], ["N", 0.6667, 0.1667, 0.2364], ["N", 0.8333, 0.5, 0.2364], ["N", 0.0, 0.8333, 0.2364], ["N", 1.0, 0.3333, 0.2364], ["H", 0.3333, 1.0, 0.2582], ["H", 0.1667, 0.1667, 0.2582], ["H", 0.3333, 0.5, 0.2582], ["H", 0.5, 0.8333, 0.2582], ["H", 0.6667, 0.6667, 0.2582], ["H", 0.6667, 0.1667, 0.2582], ["H", 0.8333, 0.5, 0.2582], ["H", 0.0, 0.8333, 0.2582], ["H", 1.0, 0.3333, 0.2582], ["O", 0.0125, 0.2991, 0.7641], ["O", 0.1822, 0.4183, 0.9126], ["O", 0.8302, 0.8717, 0.9125], ["O", 0.3868, 0.3438, 0.6891], ["Hf", 0.3778, 0.1664, 0.8881], ["O", 0.6296, 0.0155, 0.9157], ["Hf", 0.0093, 0.8544, 0.6697], ["Ga", 0.8205, 0.9825, 0.6538], ["O", 0.4077, 0.8358, 0.7973], ["O", 0.5931, 0.5613, 0.8103], ["O", 0.8767, 0.7305, 0.7962], ["O", 0.6673, 0.8214, 0.6376], ["O", 0.9629, 0.1979, 0.9188], ["O", 0.9768, 0.2598, 0.8271], ["Hf", 0.396, 0.4035, 0.8296], ["O", 0.2153, 0.2126, 0.8251], ["Ga", 0.8385, 0.5061, 0.661], ["Hf", 0.7629, 0.7605, 0.8223], ["O", 0.3888, 0.3651, 0.7852], ["O", 0.9805, 0.9772, 0.6383], ["O", 0.4547, 0.3121, 0.8576], ["O", 0.981, 0.6515, 0.6834], ["O", 0.8291, 0.8664, 0.6818], ["Ga", 0.0201, 0.1245, 0.8274], ["Hf", 0.1607, 0.2199, 0.9333], ["O", 0.3056, 0.7732, 0.8533], ["O", 0.5592, 0.8337, 0.8653], ["Hf", 0.3515, 0.5745, 0.9318], ["Ga", 0.5627, 0.8636, 0.7748], ["Hf", 0.2748, 0.9187, 0.8331], ["O", 0.2218, 0.0151, 0.75], ["O", 0.023, 0.0657, 0.7891], ["O", 0.9665, 0.4572, 0.6423], ["Ga", 0.5056, 0.988, 0.7087], ["O", 0.3141, 0.5232, 0.726], ["O", 0.2742, 0.1265, 0.9609], ["Ga", 0.9214, 0.4143, 0.7527], ["O", 0.3347, 0.7188, 0.9101], ["O", 0.533, 0.5052, 0.6419], ["Ga", 0.0062, 0.6864, 0.7228], ["Hf", 0.4434, 0.8952, 0.8903], ["O", 0.7727, 0.1522, 0.9618], ["O", 0.6195, 0.8126, 0.8108], ["O", 0.2155, 0.5913, 0.6723], ["O", 0.1464, 0.0835, 0.898], ["O", 0.1479, 0.0609, 0.6837], ["O", 0.8966, 0.4289, 0.8994], ["O", 0.5741, 0.7132, 0.7546], ["Ga", 0.0064, 0.3874, 0.9201], ["O", 0.4679, 0.936, 0.7474], ["O", 0.322, 0.9731, 0.9101], ["O", 0.5997, 0.6651, 0.6961], ["O", 0.68, 0.3489, 0.6402], ["Hf", 0.7248, 0.8613, 0.7209], ["O", 0.546, 0.6626, 0.9143], ["Ga", 0.0802, 0.4062, 0.8043], ["O", 0.734, 0.9829, 0.7602], ["Hf", 0.416, 0.7132, 0.8306], ["Hf", 0.8377, 0.5488, 0.882], ["O", 0.9113, 0.9587, 0.8469], ["O", 0.8321, 0.1412, 0.6422], ["O", 0.1543, 0.8176, 0.9617], ["Hf", 0.5157, 0.2853, 0.6683], ["O", 0.7389, 0.2918, 0.7432], ["O", 0.1752, 0.7271, 0.7398], ["O", 0.5619, 0.4634, 0.7392], ["Ga", 0.2173, 0.2379, 0.6675], ["O", 0.1706, 0.3342, 0.6395], ["Hf", 0.286, 0.8884, 0.7674], ["O", 0.6502, 0.9571, 0.7005], ["O", 0.0549, 0.4697, 0.7222], ["O", 0.9934, 0.063, 0.9597], ["O", 0.3283, 0.0527, 0.7989], ["O", 0.4264, 0.0428, 0.8616], ["O", 0.9858, 0.4921, 0.7899], ["O", 0.4412, 0.5676, 0.8556], ["O", 0.8602, 0.6752, 0.9615], ["O", 0.1178, 0.8962, 0.8548], ["O", 0.8688, 0.5637, 0.7454], ["Ga", 0.1088, 0.0432, 0.7229], ["O", 0.6949, 0.4415, 0.6898], ["Ga", 0.9693, 0.637, 0.8066], ["Hf", 0.7141, 0.693, 0.938], ["O", 0.47, 0.0172, 0.9629], ["Ga", 0.5405, 0.5426, 0.7721], ["Ga", 0.1361, 0.3504, 0.7282], ["O", 0.3434, 0.1988, 0.6412], ["Ga", 0.6189, 0.1536, 0.9407], ["O", 0.1513, 0.7791, 0.801], ["Ga", 0.5919, 0.6934, 0.8772], ["Ga", 0.008, 0.671, 0.9421], ["Ga", 0.5479, 0.3777, 0.9344], ["Ga", 0.6595, 0.6721, 0.6585], ["O", 0.9299, 0.0219, 0.7291], ["O", 0.8296, 0.6666, 0.6431], ["O", 0.7019, 0.8436, 0.9622], ["O", 0.6895, 0.5262, 0.9126], ["Hf", 0.8042, 0.0219, 0.9351], ["O", 0.9758, 0.7209, 0.9049], ["O", 0.7542, 0.6966, 0.8643], ["O", 0.0131, 0.8488, 0.7139], ["O", 0.2702, 0.5148, 0.8138], ["O", 0.0104, 0.5097, 0.9543], ["O", 0.3693, 0.3142, 0.9177], ["Hf", 0.2397, 0.1622, 0.7811], ["Ga", 0.0831, 0.4081, 0.6631], ["Ga", 0.2996, 0.982, 0.9478], ["O", 0.1533, 0.8323, 0.6431], ["O", 0.2236, 0.3676, 0.9633], ["Ga", 0.4594, 0.5023, 0.7112], ["O", 0.3918, 0.8234, 0.6294], ["O", 0.9042, 0.5759, 0.843], ["Ga", 0.7012, 0.4221, 0.7293], ["O", 0.095, 0.2892, 0.6899], ["O", 0.3443, 0.825, 0.6956], ["O", 0.5518, 0.229, 0.9118], ["O", 0.5021, 0.1315, 0.6904], ["O", 0.3568, 0.6735, 0.9653], ["Ga", 0.2717, 0.7742, 0.6597], ["Hf", 0.9896, 0.9064, 0.8821], ["Ga", 0.92, 0.1034, 0.7631], ["O", 0.5406, 0.5222, 0.9599], ["O", 0.1916, 0.2241, 0.7416], ["O", 0.6398, 0.3183, 0.9607], ["Ga", 0.2385, 0.6363, 0.7129]]}, "structure_after_r2scan": {"lattice_angstrom": [[9.567, 5.524, 0.0], [-9.567, 5.524, 0.0], [0.0, 0.0, 46.661]], "sites_fractional": [["Ga", 0.9967, 0.4919, 0.6019], ["Ga", 0.1662, 0.8315, 0.6024], ["Ga", 0.0014, 0.9981, 0.5995], ["Ga", 0.1696, 0.3326, 0.6002], ["Ga", 0.3431, 0.6797, 0.5998], ["Ga", 0.3355, 0.1687, 0.602], ["Ga", 0.5046, 0.4993, 0.6031], ["Ga", 0.6701, 0.8303, 0.598], ["Ga", 0.4902, 0.9788, 0.6006], ["Ga", 0.6663, 0.3302, 0.601], ["Ga", 0.8337, 0.6651, 0.6016], ["Ga", 0.8337, 0.1619, 0.6034], ["N", 0.1643, 0.6623, 0.5888], ["N", 0.3328, 0.9985, 0.5887], ["N", 0.1694, 0.1658, 0.5872], ["N", 0.3382, 0.5056, 0.5891], ["N", 0.5094, 0.832, 0.5835], ["N", 0.5012, 0.3328, 0.5873], ["N", 0.6695, 0.6628, 0.5868], ["N", 0.8359, 0.9999, 0.5865], ["N", 0.6615, 0.157, 0.5898], ["N", 0.8348, 0.4984, 0.5879], ["N", 0.0011, 0.8294, 0.5874], ["N", 0.9991, 0.3289, 0.5878], ["Ga", 0.1656, 0.6658, 0.5462], ["Ga", 0.3331, 0.0003, 0.5462], ["Ga", 0.1673, 0.1665, 0.5456], ["Ga", 0.335, 0.5014, 0.5464], ["Ga", 0.5013, 0.8336, 0.5435], ["Ga", 0.5001, 0.3337, 0.5459], ["Ga", 0.6669, 0.6656, 0.5455], ["Ga", 0.8337, 0.0007, 0.5454], ["Ga", 0.6661, 0.1648, 0.5467], ["Ga", 0.8337, 0.5003, 0.546], ["Ga", 0.9999, 0.8323, 0.5458], ["Ga", 0.9994, 0.3325, 0.546], ["N", 0.0, 0.5, 0.5319], ["N", 0.1667, 0.8333, 0.5319], ["N", 0.0, 0.0, 0.5319], ["N", 0.1667, 0.3333, 0.5319], ["N", 0.3333, 0.6667, 0.5319], ["N", 0.3333, 0.1667, 0.5319], ["N", 0.5, 0.5, 0.5319], ["N", 0.6667, 0.8333, 0.5319], ["N", 0.5, 0.0, 0.5319], ["N", 0.6667, 0.3333, 0.5319], ["N", 0.8333, 0.6667, 0.5319], ["N", 0.8333, 0.1667, 0.5319], ["Ga", 0.0, 0.5, 0.49], ["Ga", 0.1667, 0.8333, 0.49], ["Ga", 0.0, 0.0, 0.49], ["Ga", 0.1667, 0.3333, 0.49], ["Ga", 0.3333, 0.6667, 0.49], ["Ga", 0.3333, 0.1667, 0.49], ["Ga", 0.5, 0.5, 0.49], ["Ga", 0.6667, 0.8333, 0.49], ["Ga", 0.5, 0.0, 0.49], ["Ga", 0.6667, 0.3333, 0.49], ["Ga", 0.8333, 0.6667, 0.49], ["Ga", 0.8333, 0.1667, 0.49], ["N", 0.1667, 0.6667, 0.4763], ["N", 0.3333, 1.0, 0.4763], ["N", 0.1667, 0.1667, 0.4763], ["N", 0.3333, 0.5, 0.4763], ["N", 0.5, 0.8333, 0.4763], ["N", 0.5, 0.3333, 0.4763], ["N", 0.6667, 0.6667, 0.4763], ["N", 0.8333, 1.0, 0.4763], ["N", 0.6667, 0.1667, 0.4763], ["N", 0.8333, 0.5, 0.4763], ["N", 0.0, 0.8333, 0.4763], ["N", 1.0, 0.3333, 0.4763], ["Ga", 0.1667, 0.6667, 0.4343], ["Ga", 0.3333, 1.0, 0.4343], ["Ga", 0.1667, 0.1667, 0.4343], ["Ga", 0.3333, 0.5, 0.4343], ["Ga", 0.5, 0.8333, 0.4343], ["Ga", 0.5, 0.3333, 0.4343], ["Ga", 0.6667, 0.6667, 0.4343], ["Ga", 0.8333, 1.0, 0.4343], ["Ga", 0.6667, 0.1667, 0.4343], ["Ga", 0.8333, 0.5, 0.4343], ["Ga", 0.0, 0.8333, 0.4343], ["Ga", 1.0, 0.3333, 0.4343], ["N", 0.0, 0.5, 0.4206], ["N", 0.1667, 0.8333, 0.4206], ["N", 0.0, 0.0, 0.4206], ["N", 0.1667, 0.3333, 0.4206], ["N", 0.3333, 0.6667, 0.4206], ["N", 0.3333, 0.1667, 0.4206], ["N", 0.5, 0.5, 0.4206], ["N", 0.6667, 0.8333, 0.4206], ["N", 0.5, 0.0, 0.4206], ["N", 0.6667, 0.3333, 0.4206], ["N", 0.8333, 0.6667, 0.4206], ["N", 0.8333, 0.1667, 0.4206], ["Ga", 0.0, 0.5, 0.3787], ["Ga", 0.1667, 0.8333, 0.3787], ["Ga", 0.0, 0.0, 0.3787], ["Ga", 0.1667, 0.3333, 0.3787], ["Ga", 0.3333, 0.6667, 0.3787], ["Ga", 0.3333, 0.1667, 0.3787], ["Ga", 0.5, 0.5, 0.3787], ["Ga", 0.6667, 0.8333, 0.3787], ["Ga", 0.5, 0.0, 0.3787], ["Ga", 0.6667, 0.3333, 0.3787], ["Ga", 0.8333, 0.6667, 0.3787], ["Ga", 0.8333, 0.1667, 0.3787], ["N", 0.1667, 0.6667, 0.3649], ["N", 0.3333, 1.0, 0.3649], ["N", 0.1667, 0.1667, 0.3649], ["N", 0.3333, 0.5, 0.3649], ["N", 0.5, 0.8333, 0.3649], ["N", 0.5, 0.3333, 0.3649], ["N", 0.6667, 0.6667, 0.3649], ["N", 0.8333, 1.0, 0.3649], ["N", 0.6667, 0.1667, 0.3649], ["N", 0.8333, 0.5, 0.3649], ["N", 0.0, 0.8333, 0.3649], ["N", 1.0, 0.3333, 0.3649], ["H", 0.3333, 1.0, 0.3431], ["H", 0.1667, 0.1667, 0.3431], ["H", 0.3333, 0.5, 0.3431], ["H", 0.5, 0.8333, 0.3431], ["H", 0.6667, 0.6667, 0.3431], ["H", 0.6667, 0.1667, 0.3431], ["H", 0.8333, 0.5, 0.3431], ["H", 0.0, 0.8333, 0.3431], ["H", 1.0, 0.3333, 0.3431], ["Ga", 0.001, 0.4991, 0.9966], ["Ga", 0.1615, 0.831, 0.002], ["Ga", 0.9991, 0.0117, 0.9981], ["Ga", 0.1746, 0.3411, 0.0012], ["Ga", 0.3357, 0.6699, 0.0023], ["Ga", 0.3243, 0.1644, 0.9998], ["Ga", 0.5003, 0.5028, 0.9989], ["Ga", 0.6673, 0.836, 0.0009], ["Ga", 0.4966, 0.0026, 0.0016], ["Ga", 0.6615, 0.3335, 0.9995], ["Ga", 0.8367, 0.6694, 0.0014], ["Ga", 0.8249, 0.1671, 0.0003], ["N", 0.1623, 0.6636, 0.0136], ["N", 0.3274, 0.999, 0.0144], ["N", 0.1641, 0.17, 0.0146], ["N", 0.3395, 0.5054, 0.0155], ["N", 0.5033, 0.8398, 0.0145], ["N", 0.494, 0.3326, 0.0128], ["N", 0.6683, 0.668, 0.0137], ["N", 0.8319, 0.0044, 0.0141], ["N", 0.6621, 0.1701, 0.0148], ["N", 0.8348, 0.4994, 0.0124], ["N", 0.999, 0.8417, 0.0133], ["N", 0.9992, 0.3345, 0.0116], ["Ga", 0.1654, 0.6654, 0.0556], ["Ga", 0.3327, 0.0004, 0.0559], ["Ga", 0.1661, 0.1666, 0.0557], ["Ga", 0.3348, 0.5003, 0.0563], ["Ga", 0.5011, 0.8346, 0.056], ["Ga", 0.4988, 0.3332, 0.055], ["Ga", 0.6663, 0.6664, 0.0555], ["Ga", 0.8338, 0.0008, 0.0555], ["Ga", 0.6661, 0.1672, 0.056], ["Ga", 0.8339, 0.4993, 0.055], ["Ga", 0.9998, 0.8356, 0.0554], ["Ga", 0.9999, 0.3339, 0.0547], ["N", 0.0, 0.5, 0.0694], ["N", 0.1667, 0.8333, 0.0694], ["N", 0.0, 0.0, 0.0694], ["N", 0.1667, 0.3333, 0.0694], ["N", 0.3333, 0.6667, 0.0694], ["N", 0.3333, 0.1667, 0.0694], ["N", 0.5, 0.5, 0.0694], ["N", 0.6667, 0.8333, 0.0694], ["N", 0.5, 0.0, 0.0694], ["N", 0.6667, 0.3333, 0.0694], ["N", 0.8333, 0.6667, 0.0694], ["N", 0.8333, 0.1667, 0.0694], ["Ga", 0.0, 0.5, 0.1113], ["Ga", 0.1667, 0.8333, 0.1113], ["Ga", 0.0, 0.0, 0.1113], ["Ga", 0.1667, 0.3333, 0.1113], ["Ga", 0.3333, 0.6667, 0.1113], ["Ga", 0.3333, 0.1667, 0.1113], ["Ga", 0.5, 0.5, 0.1113], ["Ga", 0.6667, 0.8333, 0.1113], ["Ga", 0.5, 0.0, 0.1113], ["Ga", 0.6667, 0.3333, 0.1113], ["Ga", 0.8333, 0.6667, 0.1113], ["Ga", 0.8333, 0.1667, 0.1113], ["N", 0.1667, 0.6667, 0.125], ["N", 0.3333, 1.0, 0.125], ["N", 0.1667, 0.1667, 0.125], ["N", 0.3333, 0.5, 0.125], ["N", 0.5, 0.8333, 0.125], ["N", 0.5, 0.3333, 0.125], ["N", 0.6667, 0.6667, 0.125], ["N", 0.8333, 1.0, 0.125], ["N", 0.6667, 0.1667, 0.125], ["N", 0.8333, 0.5, 0.125], ["N", 0.0, 0.8333, 0.125], ["N", 1.0, 0.3333, 0.125], ["Ga", 0.1667, 0.6667, 0.167], ["Ga", 0.3333, 1.0, 0.167], ["Ga", 0.1667, 0.1667, 0.167], ["Ga", 0.3333, 0.5, 0.167], ["Ga", 0.5, 0.8333, 0.167], ["Ga", 0.5, 0.3333, 0.167], ["Ga", 0.6667, 0.6667, 0.167], ["Ga", 0.8333, 1.0, 0.167], ["Ga", 0.6667, 0.1667, 0.167], ["Ga", 0.8333, 0.5, 0.167], ["Ga", 0.0, 0.8333, 0.167], ["Ga", 1.0, 0.3333, 0.167], ["N", 0.0, 0.5, 0.1807], ["N", 0.1667, 0.8333, 0.1807], ["N", 0.0, 0.0, 0.1807], ["N", 0.1667, 0.3333, 0.1807], ["N", 0.3333, 0.6667, 0.1807], ["N", 0.3333, 0.1667, 0.1807], ["N", 0.5, 0.5, 0.1807], ["N", 0.6667, 0.8333, 0.1807], ["N", 0.5, 0.0, 0.1807], ["N", 0.6667, 0.3333, 0.1807], ["N", 0.8333, 0.6667, 0.1807], ["N", 0.8333, 0.1667, 0.1807], ["Ga", 0.0, 0.5, 0.2226], ["Ga", 0.1667, 0.8333, 0.2226], ["Ga", 0.0, 0.0, 0.2226], ["Ga", 0.1667, 0.3333, 0.2226], ["Ga", 0.3333, 0.6667, 0.2226], ["Ga", 0.3333, 0.1667, 0.2226], ["Ga", 0.5, 0.5, 0.2226], ["Ga", 0.6667, 0.8333, 0.2226], ["Ga", 0.5, 0.0, 0.2226], ["Ga", 0.6667, 0.3333, 0.2226], ["Ga", 0.8333, 0.6667, 0.2226], ["Ga", 0.8333, 0.1667, 0.2226], ["N", 0.1667, 0.6667, 0.2364], ["N", 0.3333, 1.0, 0.2364], ["N", 0.1667, 0.1667, 0.2364], ["N", 0.3333, 0.5, 0.2364], ["N", 0.5, 0.8333, 0.2364], ["N", 0.5, 0.3333, 0.2364], ["N", 0.6667, 0.6667, 0.2364], ["N", 0.8333, 1.0, 0.2364], ["N", 0.6667, 0.1667, 0.2364], ["N", 0.8333, 0.5, 0.2364], ["N", 0.0, 0.8333, 0.2364], ["N", 1.0, 0.3333, 0.2364], ["H", 0.3333, 1.0, 0.2582], ["H", 0.1667, 0.1667, 0.2582], ["H", 0.3333, 0.5, 0.2582], ["H", 0.5, 0.8333, 0.2582], ["H", 0.6667, 0.6667, 0.2582], ["H", 0.6667, 0.1667, 0.2582], ["H", 0.8333, 0.5, 0.2582], ["H", 0.0, 0.8333, 0.2582], ["H", 1.0, 0.3333, 0.2582], ["O", 0.0146, 0.2979, 0.7645], ["O", 0.1841, 0.4175, 0.9127], ["O", 0.835, 0.8722, 0.9118], ["O", 0.3893, 0.3424, 0.6892], ["Hf", 0.3662, 0.1531, 0.8872], ["O", 0.6309, 0.0127, 0.9157], ["Hf", 0.0101, 0.8523, 0.6696], ["Ga", 0.8235, 0.9843, 0.6544], ["O", 0.4153, 0.8409, 0.7976], ["O", 0.5991, 0.5513, 0.8101], ["O", 0.8794, 0.7286, 0.7948], ["O", 0.6701, 0.8251, 0.6376], ["O", 0.9621, 0.1999, 0.9195], ["O", 0.9756, 0.2508, 0.8264], ["Hf", 0.3979, 0.4024, 0.829], ["O", 0.2159, 0.2146, 0.823], ["Ga", 0.8389, 0.5048, 0.6611], ["Hf", 0.7641, 0.7504, 0.822], ["O", 0.3903, 0.3672, 0.7842], ["O", 0.9813, 0.9759, 0.6382], ["O", 0.4423, 0.3009, 0.8572], ["O", 0.9825, 0.6496, 0.6833], ["O", 0.8303, 0.8638, 0.6816], ["Ga", 0.0218, 0.1167, 0.8263], ["Hf", 0.1612, 0.2203, 0.9338], ["O", 0.3085, 0.7792, 0.8529], ["O", 0.5603, 0.832, 0.8649], ["Hf", 0.3553, 0.5716, 0.9319], ["Ga", 0.5667, 0.8601, 0.7752], ["Hf", 0.2978, 0.9378, 0.8327], ["O", 0.2253, 0.0146, 0.7493], ["O", 0.0248, 0.0603, 0.7879], ["O", 0.9662, 0.4555, 0.642], ["Ga", 0.5078, 0.9827, 0.708], ["O", 0.3169, 0.5219, 0.7256], ["O", 0.2736, 0.125, 0.961], ["Ga", 0.9246, 0.4134, 0.7535], ["O", 0.339, 0.714, 0.9094], ["O", 0.5332, 0.5092, 0.6417], ["Ga", 0.0098, 0.6852, 0.7228], ["Hf", 0.4466, 0.8936, 0.8903], ["O", 0.7697, 0.1459, 0.962], ["O", 0.6195, 0.8016, 0.8105], ["O", 0.2127, 0.5864, 0.6721], ["O", 0.138, 0.0802, 0.9008], ["O", 0.1498, 0.0592, 0.6834], ["O", 0.9046, 0.4332, 0.8984], ["O", 0.5783, 0.7106, 0.7544], ["Ga", 0.0091, 0.3886, 0.9201], ["O", 0.472, 0.9324, 0.7468], ["O", 0.3158, 0.9636, 0.9097], ["O", 0.6023, 0.6642, 0.6962], ["O", 0.6791, 0.3487, 0.64], ["Hf", 0.7273, 0.8598, 0.7208], ["O", 0.5485, 0.6575, 0.9136], ["Ga", 0.0805, 0.4011, 0.8045], ["O", 0.736, 0.9797, 0.7598], ["Hf", 0.4143, 0.7118, 0.8307], ["Hf", 0.8424, 0.5512, 0.8816], ["O", 0.9193, 0.9481, 0.8457], ["O", 0.842, 0.146, 0.6424], ["O", 0.1556, 0.818, 0.9616], ["Hf", 0.5169, 0.282, 0.6687], ["O", 0.7429, 0.2892, 0.7435], ["O", 0.1793, 0.7281, 0.7399], ["O", 0.5662, 0.4617, 0.7388], ["Ga", 0.2193, 0.2367, 0.6676], ["O", 0.173, 0.3328, 0.6394], ["Hf", 0.293, 0.8917, 0.7669], ["O", 0.6545, 0.9556, 0.6995], ["O", 0.058, 0.4688, 0.7227], ["O", 0.9932, 0.0639, 0.9602], ["O", 0.3437, 0.0622, 0.7973], ["O", 0.4475, 0.0487, 0.8623], ["O", 0.9907, 0.4939, 0.7908], ["O", 0.4446, 0.5669, 0.8547], ["O", 0.8624, 0.6745, 0.9613], ["O", 0.1688, 0.9587, 0.8574], ["O", 0.8726, 0.5607, 0.7452], ["Ga", 0.1101, 0.0406, 0.7226], ["O", 0.6969, 0.4377, 0.69], ["Ga", 0.9815, 0.6459, 0.8061], ["Hf", 0.7167, 0.6916, 0.9373], ["O", 0.4699, 0.0165, 0.9627], ["Ga", 0.5456, 0.5406, 0.772], ["Ga", 0.1384, 0.3498, 0.7281], ["O", 0.3472, 0.1976, 0.6411], ["Ga", 0.6189, 0.1512, 0.9403], ["O", 0.1608, 0.7929, 0.8018], ["Ga", 0.5935, 0.6926, 0.8766], ["Ga", 0.0106, 0.6716, 0.9419], ["Ga", 0.5473, 0.3731, 0.9333], ["Ga", 0.6604, 0.6744, 0.6585], ["O", 0.932, 0.0219, 0.7284], ["O", 0.8302, 0.6654, 0.6429], ["O", 0.7041, 0.8403, 0.9618], ["O", 0.695, 0.523, 0.9126], ["Hf", 0.8063, 0.02, 0.9348], ["O", 0.9823, 0.7243, 0.9043], ["O", 0.7521, 0.6894, 0.8643], ["O", 0.014, 0.8464, 0.7137], ["O", 0.2696, 0.5134, 0.814], ["O", 0.0108, 0.5092, 0.9542], ["O", 0.3676, 0.3107, 0.9173], ["Hf", 0.2442, 0.164, 0.7801], ["Ga", 0.0812, 0.403, 0.6627], ["Ga", 0.3009, 0.9828, 0.9475], ["O", 0.1524, 0.8291, 0.6428], ["O", 0.2278, 0.3699, 0.9636], ["Ga", 0.4628, 0.5012, 0.7114], ["O", 0.39, 0.8205, 0.6295], ["O", 0.9237, 0.6032, 0.8436], ["Ga", 0.7047, 0.4189, 0.7294], ["O", 0.0968, 0.2878, 0.6898], ["O", 0.346, 0.8208, 0.6951], ["O", 0.5431, 0.2201, 0.912], ["O", 0.5038, 0.1266, 0.69], ["O", 0.3626, 0.674, 0.9649], ["Ga", 0.2684, 0.768, 0.6596], ["Hf", 0.9992, 0.9061, 0.8819], ["Ga", 0.922, 0.1015, 0.7626], ["O", 0.5421, 0.5218, 0.9593], ["O", 0.1932, 0.223, 0.741], ["O", 0.6409, 0.3165, 0.9603], ["Ga", 0.2398, 0.6339, 0.7129]]}, "definitions": "The barrier for holes is the channel's valence edge less the insulator's, and that for electrons is the insulator's conduction edge less the channel's. By our own rule, the glass's valence edge passes over one filled level for every 20 anions, which in oxides usually puts it 0.2 to 0.7 eV under the highest, and with nitrogen can put it further. Its conduction edge passes over up to as many empty levels that are spread over fewer than ten atoms.", "run_times": ["r²SCAN and HSE06 on the channel's crystal (4 atoms): 11 s on 16 vCPUs (Intel Xeon).", "melt, quench and vibrations of the glass with PET-MAD, 6 runs (108 atoms): 5,828 to 6,264 s each on 4 vCPUs (AMD EPYC).", "r²SCAN relaxation of the glass in the DFT code, 6 runs (108 atoms): 236 to 1,474 s each on 16 vCPUs (AMD EPYC, Intel Xeon).", "levels of the glass in the DFT code, once with HSE06 and twice with dielectric-dependent PBE0, 6 runs (108 atoms): 441 to 980 s each on 16 vCPUs (AMD EPYC, Intel Xeon).", "melt and quench of the insulator on the channel with PET-MAD, 10 runs (293 atoms): 971 to 2,574 s each on 16 vCPUs (AMD EPYC, Intel Xeon).", "r²SCAN relaxation of the stack in the DFT code, 10 runs (383 atoms): 378 to 1,233 s each on 16 vCPUs (AMD EPYC, Intel Xeon)."]}